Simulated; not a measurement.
{"material": "Hf0.5Zr0.5O2 with Dy on 12.5% of the cation sites and compensating vacancies on 3.12% of the O sites, stress-free", "wanted": "its permittivity, stiffness and piezoelectric constants", "series": ["Hf0.5Zr0.5O2 with 4 X on cation sites and 2 anion vacancies, in a cell of 32 formula units, stress-free: the element X changes", "Hf0.5Zr0.5O2 with 2n Dy on cation sites and n anion vacancies, in a cell of 32 formula units, stress-free: the number n changes", "Fluorite oxides with 4 Dy on cation sites and 2 anion vacancies, in a cell of 32 formula units, stress-free: the host changes"], "method": "Plane-wave PAW DFT in our DFT code, at 0 K, in a neutral periodic cell of 32 formula units, Hf14Zr14Dy4O62, with a smooth cutoff centred at 570 eV (510 in HSE06). Structures were searched with the learned potential PET-MAD, and relaxed on the forces of r²SCAN+rVV10. The cations are in one fixed quasi-random arrangement. Vacancies and guest anions are on the lowest sites that a search of each stress-free phase found. The search for the tetragonal phase leans against forms in which Hf and Zr lose their eighth bond, so such a form can lie lower. The cell's edges are relaxed and its angles held, but for the monoclinic one. The 4f shell of Dy is held in the core. Values in r²SCAN, PBEsol, LDA and HSE06 are each relaxed again in that functional, on its own lattice. Gaps are between the last filled and the first empty level on four k-points that include Γ, after a search for lower electronic states. Optical permittivities and Born charges are by perturbation theory, on k-points that our DFT code refines. The ions' harmonic response, the stiffness and the Berry phases are by finite differences on the k-point (¼, ¼, ¼), and in HSE06 on those four points.", "definitions": "Permittivities are relative and at fixed strain, stiffnesses are at fixed field, and piezoelectric constants are the proper ones. All are those of one domain, with no part from moving walls, hopping defects or a change of phase. Axes 1, 2 and 3 are x, y and z, which lie along or near each cell's a, b and c. In the polar phase a is the long axis, and c points along the polarisation as counted from the fluorite structure. The tetragonal phase has a cell like the fluorite's, and its fourfold axis is that of its largest shift, which is usually a. d33f is along c, with the plane across it clamped. A mean is a third of the trace. The effective polar frequency is that at which one vibration with all the Born charges' strength would give the ions' part of the permittivity. The shifts are means along axis 3, for a field or a strain along it, and linearity is tested only there. Coordinations are Hoppe's effective ones.", "known_errors": ["Mean errors of r²SCAN+rVV10 against measurements at room temperature, with marks that were set beforehand: monoclinic and polar fluorites' static permittivity, 17% on 4 values (mark 25%); bulk yttria-stabilised zirconia's static permittivity, 21% on 4 values (mark 20%) and 44% on 1 change with doping, which misses; doped tetragonal and cubic films' static permittivity, 41% on 6 values (mark 25%), which misses; yttria-stabilised zirconia's optical permittivity, 9% on 1 value (mark 10%).", "For HfO2 and its alloys alone, the sizes were off by these amounts: static permittivity −31 to +145% (8 values).", "For ZrO2 and its alloys alone, the sizes were off by these amounts: static permittivity −11 to +27% (6 values); optical permittivity +9% (1 value).", "Laboratories differ by up to about half on these permittivities. Stiffnesses, piezoelectric constants, strained films and uncompensated vacancies weren't checked against measurements.", "Against denser k-meshes, in one or two doped cells, the semilocal permittivities, stiffnesses and e33 moved by 0.2% at most, and the shears' e by under 2%, but the one k-point splits tetragonal HfO2's two equal principal values by up to 6%.", "In 16 polar cells VASP, along our DFT code's patterns of shifts, differed on average by 2.9% in the ions' part of ε33, 3.7% in e33 and 0.6% in C33.", "In 3 doped hafnias, the standard deviation between two or three quasi-random arrangements was 0 to 2% in the monoclinic phase's mean static permittivity, 1 to 5% in the polar one's, 18 to 39% in the tetragonal one's and 7 to 43% in e33.", "In 5 doped zirconias, the standard deviation between two or three quasi-random arrangements was 0 to 1% in the monoclinic phase's mean static permittivity, 1 to 10% in the polar one's, 2 to 7% in the tetragonal one's and 3 to 32% in e33."], "doubts": ["Some of these results are doubtful; see the notes after them."], "phases": {"polar orthorhombic (Pca2₁)": {"mean_static_permittivity": {"r²SCAN+rVV10": 24.1, "r²SCAN": 24.7, "PBEsol": 25.8, "LDA": 24.8, "HSE06": 24.1}, "static_permittivity_11_22_33": {"r²SCAN+rVV10": [20.5, 24.1, 27.8], "r²SCAN": [20.9, 24.9, 28.3], "PBEsol": [21.8, 26.0, 29.5], "LDA": [20.9, 24.9, 28.6], "HSE06": [20.2, 24.0, 28.0]}, "mean_optical_permittivity": {"r²SCAN+rVV10": 4.75, "r²SCAN": 4.72, "PBEsol": 5.16, "LDA": 5.17, "HSE06": 4.42}, "e33_C_per_m2": {"r²SCAN+rVV10": -0.76, "r²SCAN": -0.59, "PBEsol": -0.65, "LDA": -0.83, "HSE06": -0.5}, "e31_C_per_m2": {"r²SCAN+rVV10": -0.01, "r²SCAN": -0.28, "PBEsol": 0.14, "LDA": 0.46, "HSE06": -0.27}, "e32_C_per_m2": {"r²SCAN+rVV10": -1.15, "r²SCAN": -1.1, "PBEsol": -1.03, "LDA": -1.07, "HSE06": -1.02}, "e15_C_per_m2": {"r²SCAN+rVV10": 0.23, "r²SCAN": 0.16, "PBEsol": 0.24, "LDA": 0.3, "HSE06": 0.15}, "e24_C_per_m2": {"r²SCAN+rVV10": 0.74, "r²SCAN": 0.71, "PBEsol": 0.78, "LDA": 0.92, "HSE06": 0.65}, "d33_pm_per_V": {"r²SCAN+rVV10": -1.4, "r²SCAN": -0.6, "PBEsol": -1.3, "LDA": -2.0, "HSE06": -0.4}, "d31_pm_per_V": {"r²SCAN+rVV10": 2.4, "r²SCAN": 1.3, "PBEsol": 3.0, "LDA": 4.1, "HSE06": 1.1}, "d32_pm_per_V": {"r²SCAN+rVV10": -3.5, "r²SCAN": -3.1, "PBEsol": -3.5, "LDA": -3.7, "HSE06": -2.9}, "d15_pm_per_V": {"r²SCAN+rVV10": 3.9, "r²SCAN": 3.0, "PBEsol": 4.6, "LDA": 4.8, "HSE06": 3.0}, "d24_pm_per_V": {"r²SCAN+rVV10": 10.1, "r²SCAN": 9.7, "PBEsol": 11.4, "LDA": 14.0, "HSE06": 8.7}, "d33f_pm_per_V": {"r²SCAN+rVV10": -1.85, "r²SCAN": -1.37, "PBEsol": -1.58, "LDA": -2.01, "HSE06": -1.09}, "C11_C22_C33_GPa": {"r²SCAN+rVV10": [336, 380, 384], "r²SCAN": [320, 376, 380], "PBEsol": [320, 366, 369], "LDA": [353, 391, 393], "HSE06": [313, 384, 387]}, "C23_C13_C12_GPa": {"r²SCAN+rVV10": [133, 118, 147], "r²SCAN": [130, 108, 137], "PBEsol": [130, 114, 141], "LDA": [142, 134, 160], "HSE06": [130, 101, 132]}, "C44_C55_C66_GPa": {"r²SCAN+rVV10": [74, 63, 99], "r²SCAN": [74, 58, 97], "PBEsol": [69, 57, 94], "LDA": [69, 68, 97], "HSE06": [76, 57, 97]}, "Hill_bulk_and_shear_moduli_GPa": {"r²SCAN+rVV10": [210, 91], "r²SCAN": [201, 88], "PBEsol": [202, 85], "LDA": [223, 90], "HSE06": [198, 89]}, "gap_eV": {"r²SCAN+rVV10": 4.16, "r²SCAN": 4.21, "PBEsol": 3.74, "LDA": 3.73, "HSE06": 5.34}, "lattice_constants_A": {"r²SCAN+rVV10": [5.259, 5.081, 5.129], "r²SCAN": [5.277, 5.092, 5.143], "PBEsol": [5.25, 5.075, 5.121], "LDA": [5.199, 5.038, 5.079], "HSE06": [5.269, 5.088, 5.137]}, "what_explains_them_in_r²SCAN+rVV10": {"volume_per_cation_site_A3": 34.26, "density_g_per_cm3": 8.205, "by_element": {"Dy": {"coordination": 6.8, "bond_A": 2.298, "bader_charge_e": 2.2, "mean_born_charge_e": 3.97, "shift_against_O_pm_per_MV_per_cm": 1.15, "shift_against_O_pm_per_percent_of_strain": -1.17}, "Hf": {"coordination": 6.5, "bond_A": 2.122, "bader_charge_e": 2.72, "mean_born_charge_e": 5.17, "shift_against_O_pm_per_MV_per_cm": 1.04, "shift_against_O_pm_per_percent_of_strain": -0.66}, "Zr": {"coordination": 6.6, "bond_A": 2.143, "bader_charge_e": 2.68, "mean_born_charge_e": 5.28, "shift_against_O_pm_per_MV_per_cm": 1.02, "shift_against_O_pm_per_percent_of_strain": -0.6}, "O": {"coordination": 3.4, "bond_A": 2.145, "bader_charge_e": -1.36, "mean_born_charge_e": -2.61}}, "largest_shear_stress_that_the_held_shape_leaves_GPa": 0.8, "anions'_mean_polar_shift_A": 0.237, "vacancies'_and_guest_anions'_sites": [{"what": "anion vacancy", "bonded_sites": ["Dy", "Hf", "Zr"], "nearest_dopant_A": 2.0, "nearest_vacancy_A": 5.8}, {"what": "anion vacancy", "bonded_sites": ["Hf", "Hf", "Zr"], "nearest_dopant_A": 3.5, "nearest_vacancy_A": 5.8}], "effective_polar_frequency_per_cm": 286, "ions'_part_of_the_permittivity_33": {"linear": 23.1, "between fields of ±1 MV/cm": 23.2}, "with_the_ions_clamped": {"e33_C_per_m2": 0.5, "C33_GPa": 422}, "ions'_part_of_e33_C_per_m2": {"linear": -1.27, "between strains of ±0.5%": -1.27}}}, "tetragonal (P4₂/nmc)": {"mean_static_permittivity": {"r²SCAN+rVV10": 29.7, "r²SCAN": 34.1, "PBEsol": 31.8, "LDA": 28.1, "HSE06": 30.2}, "static_permittivity's_principal_values": {"r²SCAN+rVV10": [25.1, 31.1, 32.8], "r²SCAN": [25.8, 33.0, 43.5], "PBEsol": [26.9, 33.2, 35.4], "LDA": [25.4, 28.7, 30.1], "HSE06": [25.4, 31.0, 34.2]}, "mean_optical_permittivity": {"r²SCAN+rVV10": 4.82, "r²SCAN": 4.8, "PBEsol": 5.24, "LDA": 5.25, "HSE06": 4.49}, "Hill_bulk_and_shear_moduli_GPa": {"r²SCAN+rVV10": [220, 81]}, "gap_eV": {"r²SCAN+rVV10": 4.44, "r²SCAN": 4.45, "PBEsol": 3.93, "LDA": 3.92, "HSE06": 5.64}, "lattice_constants_A": {"r²SCAN+rVV10": [5.118, 5.127, 5.132], "r²SCAN": [5.128, 5.139, 5.151], "PBEsol": [5.108, 5.117, 5.124], "LDA": [5.067, 5.074, 5.077], "HSE06": [5.122, 5.134, 5.137]}, "share_of_Hf_and_Zr_with_eight_bonds_of_those_that_vacancies_allow": {"r²SCAN+rVV10": 0.62, "r²SCAN": 0.62, "PBEsol": 0.62, "LDA": 0.62, "HSE06": 0.62}, "note": "In r²SCAN+rVV10 it's nearer to the cubic phase than to the tetragonal one.", "what_explains_them_in_r²SCAN+rVV10": {"volume_per_cation_site_A3": 33.67, "density_g_per_cm3": 8.351, "by_element": {"Dy": {"coordination": 7.5, "bond_A": 2.328, "bader_charge_e": 2.21, "mean_born_charge_e": 4.02, "shift_against_O_pm_per_MV_per_cm": 0.69}, "Hf": {"coordination": 6.7, "bond_A": 2.133, "bader_charge_e": 2.73, "mean_born_charge_e": 5.24, "shift_against_O_pm_per_MV_per_cm": 0.84}, "Zr": {"coordination": 7.0, "bond_A": 2.168, "bader_charge_e": 2.7, "mean_born_charge_e": 5.35, "shift_against_O_pm_per_MV_per_cm": 0.8}, "O": {"coordination": 3.5, "bond_A": 2.167, "bader_charge_e": -1.37, "mean_born_charge_e": -2.65}}, "largest_shear_stress_that_the_held_shape_leaves_GPa": 0.7, "anions'_mean_tetragonal_shift_along_a_b_c_A": [0.09, 0.07, 0.1], "vacancies'_and_guest_anions'_sites": [{"what": "anion vacancy", "bonded_sites": ["Hf", "Hf", "Zr", "Zr"], "nearest_dopant_A": 4.2, "nearest_vacancy_A": 5.7}, {"what": "anion vacancy", "bonded_sites": ["Dy", "Hf", "Hf", "Zr"], "nearest_dopant_A": 2.2, "nearest_vacancy_A": 5.7}], "effective_polar_frequency_per_cm": 255, "ions'_part_of_the_permittivity_33": {"linear": 20.9, "between fields of ±1 MV/cm": 21.0}}}, "monoclinic (P2₁/c)": {"mean_static_permittivity": {"r²SCAN+rVV10": 18.2, "r²SCAN": 18.7, "PBEsol": 19.1, "LDA": 18.1, "HSE06": 18.0}, "static_permittivity's_principal_values": {"r²SCAN+rVV10": [15.6, 18.7, 20.3], "r²SCAN": [16.1, 19.1, 20.8], "PBEsol": [16.5, 19.6, 21.4], "LDA": [15.6, 18.5, 20.3], "HSE06": [15.7, 18.3, 19.9]}, "mean_optical_permittivity": {"r²SCAN+rVV10": 4.6, "r²SCAN": 4.57, "PBEsol": 4.98, "LDA": 4.99, "HSE06": 4.27}, "Hill_bulk_and_shear_moduli_GPa": {"r²SCAN+rVV10": [184, 89]}, "gap_eV": {"r²SCAN+rVV10": 4.07, "r²SCAN": 4.11, "PBEsol": 3.61, "LDA": 3.57, "HSE06": 5.23}, "lattice_constants_A": {"r²SCAN+rVV10": [5.311, 5.159, 5.223], "r²SCAN": [5.338, 5.18, 5.228], "PBEsol": [5.312, 5.161, 5.213], "LDA": [5.263, 5.118, 5.173], "HSE06": [5.338, 5.185, 5.215]}, "what_explains_them_in_r²SCAN+rVV10": {"angles_deg": [90.0, 90.0, 98.8], "volume_per_cation_site_A3": 35.36, "density_g_per_cm3": 7.952, "by_element": {"Dy": {"coordination": 6.6, "bond_A": 2.288, "bader_charge_e": 2.2, "mean_born_charge_e": 3.95, "shift_against_O_pm_per_MV_per_cm": 0.54}, "Hf": {"coordination": 6.5, "bond_A": 2.119, "bader_charge_e": 2.71, "mean_born_charge_e": 5.12, "shift_against_O_pm_per_MV_per_cm": 0.54}, "Zr": {"coordination": 6.5, "bond_A": 2.137, "bader_charge_e": 2.68, "mean_born_charge_e": 5.19, "shift_against_O_pm_per_MV_per_cm": 0.56}, "O": {"coordination": 3.4, "bond_A": 2.141, "bader_charge_e": -1.36, "mean_born_charge_e": -2.58}}, "largest_shear_stress_that_the_held_shape_leaves_GPa": 0.5, "vacancies'_and_guest_anions'_sites": [{"what": "anion vacancy", "bonded_sites": ["Dy", "Hf", "Zr"], "nearest_dopant_A": 2.1, "nearest_vacancy_A": 5.5}, {"what": "anion vacancy", "bonded_sites": ["Hf", "Hf", "Zr"], "nearest_dopant_A": 3.6, "nearest_vacancy_A": 5.5}], "effective_polar_frequency_per_cm": 336, "ions'_part_of_the_permittivity_33": {"linear": 14.1, "between fields of ±1 MV/cm": 14.1}}}}, "changes": {"from": "Hf0.5Zr0.5O2, stress-free", "the polar phase's mean static permittivity": {"r²SCAN+rVV10": 1.2, "r²SCAN": 1.1, "PBEsol": 1.6, "LDA": 2.1, "HSE06": 1.4, "methods_agree_on_the_sign": "yes"}, "the polar phase's e33, in C/m²": {"r²SCAN+rVV10": 0.76, "r²SCAN": 0.78, "PBEsol": 0.79, "LDA": 0.78, "HSE06": 0.85, "methods_agree_on_the_sign": "yes"}, "the polar phase's d33 with its plane clamped, in pm/V": {"r²SCAN+rVV10": 2.03, "r²SCAN": 2.11, "PBEsol": 2.24, "LDA": 2.15, "HSE06": 2.23, "methods_agree_on_the_sign": "yes"}, "the tetragonal phase's mean static permittivity": {"r²SCAN+rVV10": -30.5, "r²SCAN": -43.2, "PBEsol": -31.6, "LDA": -18.1, "HSE06": -32.7, "methods_agree_on_the_sign": "yes"}, "the monoclinic phase's mean static permittivity": {"r²SCAN+rVV10": -0.3, "r²SCAN": -0.1, "PBEsol": -0.3, "LDA": -0.4, "HSE06": -0.1, "methods_agree_on_the_sign": "too close to tell"}}, "r²SCAN+rVV10_structure_of_the_polar_phase": {"cell_A": [[10.519, 0.0, 0.0], [0.0, 10.162, 0.0], [0.0, 0.0, 10.258]], "fractional_positions": {"Dy": "0.9857 0.9960 0.0015; 0.7620 0.4822 0.7301; 0.4999 0.4894 0.4991; 0.5131 0.2551 0.2485", "Hf": "0.9834 0.9897 0.5069; 0.0185 0.7581 0.2498; 0.9920 0.4945 0.4941; 0.0169 0.2584 0.7515; 0.7351 0.7562 0.5020; 0.7605 0.2522 0.4843; 0.4958 0.7649 0.7435; 0.5109 0.7524 0.2425; 0.4823 0.4935 0.0065; 0.5084 0.2629 0.7670; 0.2605 0.9907 0.2476; 0.2327 0.7578 0.9990; 0.2301 0.7562 0.5025; 0.2316 0.2645 0.0058", "Zr": "0.0150 0.7561 0.7542; 0.9816 0.4933 0.9978; 0.0196 0.2605 0.2503; 0.7641 0.9898 0.7511; 0.7626 0.9911 0.2621; 0.7404 0.7691 0.0177; 0.7673 0.4920 0.2499; 0.7356 0.2603 0.9995; 0.4811 0.9927 0.9987; 0.4793 0.9798 0.4810; 0.2601 0.9966 0.7494; 0.2689 0.4927 0.7506; 0.2661 0.4915 0.2526; 0.2389 0.2601 0.5035", "O": "0.8573 0.8523 0.8771; 0.8811 0.8495 0.6274; 0.8652 0.8580 0.3825; 0.8764 0.8542 0.1389; 0.9197 0.5982 0.8239; 0.8260 0.5868 0.5459; 0.9372 0.5917 0.3130; 0.8141 0.5943 0.0672; 0.8705 0.3470 0.8728; 0.8971 0.3534 0.6151; 0.8780 0.3604 0.3690; 0.8849 0.3617 0.1228; 0.9275 0.0928 0.8127; 0.8175 0.0868 0.5802; 0.9188 0.1050 0.3438; 0.8110 0.1052 0.0997; 0.6126 0.8598 0.8728; 0.6240 0.9032 0.6194; 0.6116 0.8710 0.3733; 0.6312 0.9015 0.1279; 0.6080 0.6435 0.6307; 0.6761 0.6493 0.3334; 0.5729 0.6598 0.0719; 0.6102 0.3980 0.8732; 0.6338 0.3246 0.6184; 0.6417 0.3831 0.3717; 0.6358 0.3985 0.1180; 0.6741 0.1487 0.8246; 0.6560 0.1222 0.3750; 0.5661 0.1591 0.0561; 0.3580 0.8604 0.8713; 0.3778 0.8591 0.6185; 0.3619 0.8483 0.3735; 0.3835 0.8557 0.1219; 0.4393 0.5986 0.8337; 0.3295 0.6069 0.5867; 0.4320 0.5899 0.3126; 0.3187 0.5968 0.0737; 0.3661 0.3599 0.8800; 0.3861 0.3543 0.6357; 0.3634 0.3572 0.3796; 0.3750 0.3620 0.1224; 0.4316 0.0881 0.8199; 0.3441 0.1022 0.5739; 0.4241 0.0736 0.3168; 0.3165 0.0924 0.0720; 0.1181 0.8885 0.8691; 0.1332 0.8943 0.6220; 0.1113 0.8961 0.3751; 0.1382 0.8857 0.1278; 0.1799 0.6532 0.8266; 0.0714 0.6566 0.5767; 0.1804 0.6576 0.3297; 0.0646 0.6623 0.0706; 0.1161 0.3932 0.8755; 0.1395 0.3957 0.6247; 0.1205 0.3924 0.3751; 0.1318 0.4024 0.1258; 0.1811 0.1590 0.8294; 0.0778 0.1513 0.5801; 0.1803 0.1550 0.3269; 0.0746 0.1690 0.0824"}}, "notes_on_the_results": {"doubts": ["The methods disagree widely on the polar phase's e33, in C/m²: from -0.83 to -0.5.", "In every method the tetragonal cell has distorted with the cell's own period, and only 62% of the Hf and Zr that could have eight bonds keep them. That can halve its permittivity."]}, "run_times": ["one phase's search with PET-MAD, and its r²SCAN+rVV10 relaxations in our DFT code, 6 runs (94 atoms): 891 to 4,230 s each on 8 vCPUs (AMD EPYC).", "r²SCAN+rVV10 relaxations and responses to fields and strains, for 3 phases, in our DFT code (94 atoms): 4,303 s on 16 vCPUs (AMD EPYC).", "the phases relaxed again in r²SCAN, in our DFT code, with steps from PET-MAD (94 atoms): 158 s on 8 vCPUs (AMD EPYC).", "r²SCAN relaxations and responses to fields and strains, for 3 phases, in our DFT code (94 atoms): 2,305 s on 16 vCPUs (Intel Xeon).", "the phases relaxed again in PBEsol, in our DFT code, with steps from PET-MAD (94 atoms): 201 s on 8 vCPUs (AMD EPYC).", "PBEsol relaxations and responses to fields and strains, for 3 phases, in our DFT code (94 atoms): 1,706 s on 16 vCPUs (AMD EPYC).", "the phases relaxed again in LDA, in our DFT code, with steps from PET-MAD (94 atoms): 196 s on 8 vCPUs (AMD EPYC).", "LDA relaxations and responses to fields and strains, for 3 phases, in our DFT code (94 atoms): 1,660 s on 16 vCPUs (AMD EPYC).", "HSE06 relaxations and responses to fields and strains, for 3 phases, in our DFT code (94 atoms): 485 s on one H200."]}